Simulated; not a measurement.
{"formula": "BaOsH9", "space_group": "P6_3/mmc", "property": "Mössbauer parameters", "of": {"nucleus": "189Os"}, "method": {"name": "r²SCAN", "program": "dft", "known_error": "These runs use's own PAW data, which differ from the ground state's."}, "notes": ["The parameters are for atoms at rest. Velocities are for the γ ray of 36.2 keV. The coupling is eQVzz, for the ground level's tabulated quadrupole moment Q of +860 mb (Stone, IAEA, INDC(NDS)-0833, 2021).", "The isomer shift is against a source of ¹⁸⁹Ir, from the density at the nucleus by a straight line that is fitted to the measured shifts of 5 sites. So few sites, none of them in an alloy, make the known error itself unsure, and three of them are complex ions, which we calculated in salts of our own choice. We haven't compared this nucleus's calculated couplings with measured ones.", "Spin–orbit coupling is left out, which can move the gradients at and beside Os. In our tests it moved some heavy elements' by next to nothing, and Bi's in Bi₂Se₃ by over half."], "values": {"sites": {"Os": {"isomer_shift_mm_per_s": -0.75, "quadrupole_coupling_mm_per_s": -1.57, "Vzz_1e21_V_per_m2": -2.2, "asymmetry": 0, "Vzz_axis": "along c"}}}, "structure": {"cell": {"a": 5.19, "c": 9.46}, "sites": [["Ba", "2a", 0, 0, 0], ["Os", "2c", "1/3", "2/3", 0.25], ["H", "6h", 0.1453, 0.2906, 0.25], ["H", "12k", 0.466, 0.932, 0.1268]], "relaxed_in": "r²SCAN", "starting_structure": "a guess, made by putting other elements into another crystal's structure, and relaxing or resizing it with learned potentials"}, "ground_state": {"method": "r²SCAN", "program": "dft", "energy_above_hull_meV_per_atom": 143, "magnetic_order": "none"}, "notes_on_the_results": {"notes": ["By Löwdin's projections in the DFT code, Os's d orbitals hold 6.86 electrons, and dxy + dx²−y² − (dxz + dyz)/2 − dz² is −0.01, with z along the axis of Vzz. These counts move charge from anions to cations, so they compare only between sites with like neighbours, and to about 0.03 electron. A positive imbalance makes Vzz more positive, but uneven p orbitals, which aren't counted, often outweigh it.", "The remaining notes are on the crystal's structure and ground state.", "The ground state's Fermi level lies about 0.9 eV above a gap of about 3.9 eV, with 2 electrons between them for every 22 atoms."]}, "run_times": {"this_property": ["r²SCAN single point with electric field gradients (22 atoms, 1,008 k-points): 13 s on 4 vCPUs (Intel Xeon).", "r²SCAN single point with electric field gradients on a coarser k-mesh as a check (22 atoms, 600 k-points): 14 s on 4 vCPUs (Intel Xeon).", "r²SCAN single point (22 atoms, 600 k-points): 9 s on 16 vCPUs (Intel Xeon).", "Together these used 4.2 vCPU-minutes."]}}